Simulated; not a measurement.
{"property": "XPS core-level shifts at a defect", "host": "zinc-blende InP", "formula": "InP", "space_group": "F-43m", "defect": "C on a site of P next to a vacancy of P", "symbol": "C_P–v_P(0)", "charge": 0, "series": ["Core-level shifts of C in zinc-blende InP", "Core-level shifts of the host's atoms around a guest on a site of P next to a vacancy of P in zinc-blende InP"], "method": "Every value is calculated by DFT, and not measured, in the plane-wave PAW program VASP 6.6.1. The cell has 216 sites, on a lattice from r²SCAN in our DFT code, with one mean-value k-point, a cutoff of 410 eV and the PAW files C, In and P_GW. The In that gets a hole has In_d instead, whose d shell is in the valence, both with the hole and without, but not in the relaxation or the table of atoms. The start is the lowest state of this charge in an earlier search of many sites, shapes and spins, in r²SCAN and HSE06. Its relaxation is in the meta-GGA r²SCAN, as a closed shell. That state's bonds, charges and core levels are used to choose at most three atoms, within 5.5 Å of the defect. On that structure, r²SCAN, the screened hybrid HSE06 and the GGA PBEsol give each one's binding energy as the difference of two total energies (ΔSCF), without and with a whole core hole. Its electron leaves the cell, the valence electrons relax, and the atoms and the other core electrons are held. The hole has no spin, and there is no spin–orbit coupling. Such an energy holds a constant of the PAW file, so only its shift is given, from a reference in the same supercell. Our own code aligns each cell with the perfect one by its far atoms' core levels, and takes out the potential of a charged defect's images, as Kumagai and Oba's point charges (Phys. Rev. B 89, 195205) in the crystal's calculated static permittivity. Bader charges are from critic2, with the smooth valence density summed in the whole density's basins, so they can differ from all-electron ones. The warm-ups start from neutral atoms' density, which in a charged cell draws a harmless warning from VASP's mixer (BRMIX).", "definitions": "A positive shift is to a higher binding energy. It's that between two peaks of one sample, with one Fermi level, in the limit of few defects. A defect that moves the Fermi level also moves all the peaks together, which isn't counted. A charged defect's own potential is counted, with no screening by free carriers or by a nearby defect of the other sign. The initial-state part is from the Kohn–Sham core level in the ground state, and the screening part is the rest, which is negative where the electrons screen the hole better than at the reference. The final state is the one that an SCF with a closed shell reached, and there are no satellites, widths or intensities. Few atoms lie beside a dilute defect, so a shift doesn't show that its peak could be seen. A small v is a vacancy.", "lab_check": "This method missed its lab check, whose mark was a mean miss of 25%. On 36 shifts of a host's atom with one or two known bonds changed, r²SCAN's mean miss was 0.63 eV, or 56% of the measured shifts' mean size (59% in HSE06 and 52% in PBEsol). Of the 34 that were measured at 0.3 eV or more, it gave 33 the right sign and 1 almost no shift, but it gave the smaller shift of Si–H in silicon the wrong sign. All are lines of O, C, Si, Ge or As, so no metal's line was checked, and none was measured at a lone defect in a bulk crystal. They are of the same bond at a surface, at an interface or in a film, where its strain, screening and charge differ. Our shift was too large in 13 of the 14 where our defect was charged (mostly O–H), and too small in 15 of the 22 where it was neutral. On 6 shifts between two forms of a guest, mostly in heavily doped or implanted samples, r²SCAN's mean miss was 2.55 eV (89%), with every sign right. Most of that miss is from two shifts in SiO₂ between forms of opposite charge, which it made about 2.5 times too large.", "known_error": "In our tests in r²SCAN, a cell about twice as large moved 35 shifts at 16 charged defects by a mean 0.02 eV (1.5% of their mean size) and at most 0.08, and 12 shifts at 6 neutral ones by a mean 0.04 eV (6%) and at most 0.15, at a deep defect in silicon. A cutoff of 600 eV with harder PAW files for the light elements moved 20 shifts by a mean 0.01 eV (0.7%). Like atoms' core levels in the perfect cells differ by up to 0.04 eV, and mostly by under 0.01, so a shift of under 0.1 eV means little. Searching 61 defects again, with three times the random moves, found a lower state at 7 of their 183 stable charges (4%).", "notes": ["With one k-point, atoms that should be alike beside a deep defect in silicon can differ in their places and shifts, and the most shifted of them is the one given. This host's narrow gap probably gives it the same error.", "In our tests on a few gas molecules, the frozen core of this PAW file for P made P 2p shifts about 8% larger than all-electron ΔSCF's in PySCF."], "lines": [{"line": "C 1s", "atom": "C1", "which": "the defect's own C", "neighbours_in_r²SCAN": "4 In at 2.18 to 2.26 Å", "Bader_charge_in_r²SCAN_e": -1.14, "against": "the line of C_P(-1) in the same crystal", "shift_eV": {"r²SCAN": 0.4, "HSE06": 0.42, "PBEsol": 0.37}, "agreement_between_methods": "The three methods agree on the sign. They span 0.05 eV, or 13% of their mean size.", "parts_in_r²SCAN_eV": {"initial_state": 0.41, "screening": -0.01}, "alignment_and_images_included_in_r²SCAN_eV": 0.14, "reference_sites_in_r²SCAN": [{"neighbours": "4 In at 2.23 Å", "Bader_charge_e": -1.15}]}, {"line": "In 3d", "atom": "In4", "which": "the In whose bonds the defect changes most, or one of several such, which is on or near a site of its own, 2.2 Å from the nearest part of the defect", "neighbours_in_r²SCAN": "1 C at 2.18 Å and 2 P at 2.55 to 2.56 Å", "Bader_charge_in_r²SCAN_e": 0.82, "against": "the line of In in the perfect crystal", "shift_eV": {"r²SCAN": 0.25, "HSE06": 0.3, "PBEsol": 0.22}, "agreement_between_methods": "The three methods agree on the sign. They span 0.08 eV, or 31% of their mean size.", "parts_in_r²SCAN_eV": {"initial_state": 0.26, "screening": -0.01}, "alignment_and_images_included_in_r²SCAN_eV": -0.06, "reference_sites_in_r²SCAN": [{"neighbours": "4 P at 2.56 Å", "Bader_charge_e": 0.82}]}, {"line": "P 2p", "atom": "P17", "which": "of the P at and around the defect, the one with the largest initial-state shift, which is on or near a site of its own, 4.2 Å from the nearest part of the defect", "neighbours_in_r²SCAN": "4 In at 2.53 to 2.59 Å", "Bader_charge_in_r²SCAN_e": -0.82, "against": "the line of P in the perfect crystal", "shift_eV": {"r²SCAN": 0.15, "HSE06": 0.16, "PBEsol": 0.12}, "agreement_between_methods": "The three methods agree on the sign. They span 0.04 eV, or 28% of their mean size.", "parts_in_r²SCAN_eV": {"initial_state": 0.19, "screening": -0.04}, "alignment_and_images_included_in_r²SCAN_eV": -0.06, "reference_sites_in_r²SCAN": [{"neighbours": "4 In at 2.56 Å", "Bader_charge_e": -0.82}]}], "structure_in_r²SCAN": {"shape": "One C lies on a 4-fold site of P, with 4 In at 2.18 to 2.26 Å. A 4-fold site of P is empty, 4.25 Å from the C. Of the host's other atoms, these have drawn together: In–In from 4.18 to 3.22 Å.", "largest_force_eV_per_Å": 0.03, "triplet_above_the_closed_shell_at_this_structure_and_k_point_eV": 1.54, "nearest_and_most_shifted_atoms": {"columns": "atom, x, y and z (Å from the defect's middle), Bader charge (e), and initial-state shift (eV; C 1s, In 3d and P 2p) from its own site in the perfect crystal, or for one of the defect's own atoms from its reference. The initial-state shifts of In are rough here, with the d shell frozen, which has moved them by up to 0.6 eV, or more than their size", "rows": ["C1 -0.002 -1.501 1.502 -1.14 +0.41", "In2 1.104 2.854 -2.649 +0.55 +0.46", "In3 -1.165 2.854 -0.362 +0.56 +0.44", "In4 1.508 -0.386 0.398 +0.82 +0.30", "In5 -1.250 -2.784 0.174 +0.90 -0.16", "In6 -1.282 -0.141 2.729 +0.90 -0.23", "In7 1.298 -2.806 2.813 +0.88 -0.17", "In8 -1.635 -0.100 -3.126 +0.72 +0.66", "P9 -2.714 1.498 1.302 -0.82 +0.06", "P10 2.778 1.570 -4.280 -0.81 +0.12", "P11 -2.887 -1.417 4.331 -0.83 -0.09", "P12 -2.895 -4.348 1.432 -0.83 -0.09", "P13 -0.001 -4.378 4.380 -0.83 -0.08", "P14 2.872 4.400 -1.508 -0.82 -0.02", "P15 2.908 -4.361 1.485 -0.84 -0.08", "P16 2.908 -1.478 4.362 -0.84 -0.08", "P17 0.036 -1.459 -4.444 -0.82 +0.19", "P18 -2.973 1.544 -4.482 -0.82 +0.17"]}, "references": {"C_P(-1)": "One C lies on a 4-fold site of P, with 4 In at 2.23 Å."}, "primitive_cell_Å": ["2.9534 -2.9534 0.0000", "-2.9534 0.0000 -2.9533", "2.9534 2.9534 0.0000"], "supercell_matrix": [[-3, -6, -3], [-3, 0, 3], [-3, 0, -3]], "nearest_image_Å": 17.7}, "run_times": ["r²SCAN relaxation in VASP, with core levels and a triplet's single point, 2 runs (215 to 216 atoms): 1,358 to 2,525 s each on 16 vCPUs (AMD EPYC).", "r²SCAN relaxation of the perfect cell in VASP, with core levels (216 atoms): 463 s on 16 vCPUs (Intel Xeon).", "r²SCAN single point in VASP, and its Bader charges in critic2, 3 runs (215 to 216 atoms): 436 to 1,352 s each on 16 vCPUs (AMD EPYC).", "r²SCAN single points without a core hole and with each, in VASP, from a semilocal warm-up, 5 runs (215 to 216 atoms): 1,281 to 3,382 s each on 16 vCPUs (AMD EPYC).", "HSE06 single point without a core hole, in VASP, from a semilocal warm-up, 5 runs (215 to 216 atoms): 1,694 to 3,357 s each on 16 vCPUs (AMD EPYC, Intel Xeon).", "HSE06 single point with a core hole, in VASP, from a semilocal warm-up, 6 runs (215 to 216 atoms): 2,378 to 2,944 s each on 16 vCPUs (AMD EPYC, Intel Xeon).", "PBEsol single points without a core hole and with each, in VASP, from a semilocal warm-up, 5 runs (215 to 216 atoms): 497 to 886 s each on 16 vCPUs (AMD EPYC).", "PBEsol single point without a core hole, in VASP, from a semilocal warm-up (216 atoms): 196 s on 16 vCPUs (Intel Xeon)."]}